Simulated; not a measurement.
{"formula": "AgCuS4", "space_group": "P2/c", "property": "band gap", "method": {"name": "HSE06, without phonons or spin–orbit coupling, but for the values that name the coupling", "program": "dft", "known_error": "In our tests on 80 compounds of Cu or Ag, HSE06 missed the measured gap by 0.35 eV on average, and was usually too narrow."}, "notes": ["HSE06's band edges were sought on its k-mesh, at points where the ground state's bands lie at or near their edges, and where its own levels pointed to a narrower gap. So a place that symmetry doesn't fix is usually taken from those bands, and is only rough.", "The change that spin–orbit coupling makes to the gap is from HSE06 made self-consistent with it.", "Coordinates of k are in the reciprocal axes of the conventional cell.", "The remaining notes are on the crystal's structure and ground state.", "r²SCAN puts Cu's and Ag's filled d levels too high, so such a compound's gap is typically 0.6 to 1.1 eV too narrow, and can close."], "values": {"band_gap_eV": 0.31, "gap_type": "indirect", "valence_top_at": "near k = (0.05, 0.5, 0.41)", "conduction_bottom_at": "zone-boundary point k = (0, 0.5, 0)", "least_direct_gap_eV": 0.83, "least_direct_gap_at": "near k = (0.06, 0.5, 0.27)", "band_gap_with_spin_orbit_eV": 0.31, "least_direct_gap_with_spin_orbit_eV": 0.83}, "structure": {"cell": {"a": 7.837, "b": 4.089, "c": 8.502, "beta": 121.31}, "sites": [["Ag", "2e", 0, 0.0081, 0.25], ["Cu", "2b", 0.5, 0.5, 0], ["S", "4g", 0.2321, 0.4364, 0.2125], ["S", "4g", 0.3039, 0.1709, 0.0495]], "relaxed_in": "r²SCAN", "starting_structure": "a calculated one from the Alexandria database"}, "ground_state": {"method": "r²SCAN", "program": "dft", "energy_above_hull_meV_per_atom": 57, "band_gap_eV": 0.0, "magnetic_order": "none"}, "run_times": {"this_property": ["HSE06 single point with band energies, 9 runs (12 atoms): from 27 s (30 k-points, bands at 10 k-points) to 46 s (64 k-points, bands at 10 k-points) on 16 vCPUs (AMD EPYC), summing to 5.4 min.", "HSE06 single point, 3 runs (12 atoms): from 45 s (30 k-points) to 1.8 min (64 k-points) on 16 vCPUs (AMD EPYC), summing to 3.4 min.", "r²SCAN+SOC single point with band energies (12 atoms, 120 k-points, with a search for the band edges over many further k-points): 16 s on 16 vCPUs (AMD EPYC).", "HSE06+SOC single point with band energies, 3 runs (12 atoms, 45 k-points): from 98 s (bands at 3 k-points) to 3.1 min (bands at 14 k-points) on 32 vCPUs (AMD EPYC), summing to 7.8 min.", "Together these used 6.6 vCPU-hours."]}}